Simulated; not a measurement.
{"formula": "KNpO3", "space_group": "Pnma", "property": "relaxed structure and formation energy", "method": {"name": "r²SCAN+U (U = 1 eV on Np)", "program": "dft", "known_error": "On 18 oxides and halides of Np and Pu in our tests, each left out of the fit of its elements' energies, it missed measured formation enthalpies by 0.04 eV per atom on average, but, partly against estimated enthalpies, it put some halides 0.05 to 0.27 too low."}, "notes": ["The values with spin–orbit coupling rest on a further run, with no atom moved and the spins started along c. All the others leave it out.", "The hull is built from a list of measured and predicted phases of these elements, in the same method. Most of those were relaxed by a learned potential and then loosely by DFT, which in a few left the potential's cell as it was.", "The energies of the metals with a U, and of O₂, F₂ and Cl₂, each have a shift that is fitted to measured formation enthalpies.", "A label such as O1 counts that element's sites, in the structure's order.", "The formation energy is relative to bcc K, Np's fitted energy and O₂'s fitted energy.", "The moments on neptunium are the spins alone, without the orbital moment, which opposes the spin and is usually as large or larger. The real moments on neptunium, and their order, may be quite different, or they may vanish.", "Neptunium has no stable isotope, so this crystal is radioactive.", "The formation energy isn't corrected for spin–orbit coupling.", "In our tests on NpO₂ and PuO₂, the gap in r²SCAN+U was 0.9 to 1.4 eV too narrow (against the measured gaps in McCleskey et al., J. Appl. Phys. 113, 013515, 2013).", "With spin–orbit coupling a gap in r²SCAN+U is usually too narrow, so it needn't be nearer the real one than the gap without.", "r²SCAN+U can choose the wrong magnetic order, or give one to a crystal that really has none."], "caution": "Some of these results are doubtful; see the notes after them.", "structure": {"cell": {"a": 6.083, "b": 8.593, "c": 6.093}, "sites": [["K", "4c", 0.0011, 0.25, 0.4991], ["Np", "4a", 0, 0, 0], ["O", "4c", 0.4989, 0.25, 0.524], ["O", "8d", 0.2364, 0.5135, 0.7693]], "relaxed_in": "r²SCAN+U (U = 1 eV on Np)", "before_relaxation": {"source": "a calculated one from the Open Quantum Materials Database", "space_group": "Pnma", "cell": {"a": 6.101, "b": 8.627, "c": 6.072}, "sites": [["K", "4c", 0.0061, 0.25, 0.4991], ["Np", "4a", 0, 0, 0], ["O", "4c", 0.4985, 0.25, 0.527], ["O", "8d", 0.2246, 0.514, 0.7431]]}}, "values": {"formation_energy_eV_per_atom": -2.943, "energy_above_hull_meV_per_atom": 25, "band_gap_eV": 1.53, "gap_is_direct": true, "least_direct_gap_eV": 1.53, "density_g_per_cm3": 6.76, "volume_Å3_per_atom": 15.93, "magnetic_order": "ferromagnetic", "kind_of_order_is_decided_in_this_method": true, "net_moment_μB_per_formula_unit": 2.0, "band_gap_with_spin_orbit_eV": 1.35, "dimensions_of_bonding": 3, "is_polar": false, "nearest_neighbours_Å": {"Np–O": 2.01, "K–O": 2.91}, "neighbours": {"K": "12 O at 2.91 to 3.19 Å [KO₁₂ cuboctahedron]", "Np": "6 O (2 at 2.01, 2 at 2.15 and 2 at 2.30 Å) [NpO₆ octahedron, uneven bonds]", "O1": "2 Np at 2.15 Å (172° apart) and 4 K at 2.91 to 3.19 Å", "O2": "2 Np at 2.01 and 2.30 Å (174° apart) and 4 K at 2.94 to 3.14 Å"}, "shortest_distances_of_other_pairs_Å": {"K–Np": 3.72}, "lowest_mixture_of_other_formulas": [{"formula": "K2NpO4", "space_group": "I4/mmm", "share_of_atoms": 0.7, "formation_energy_eV_per_atom": -2.67, "structure_is_from": "the Materials Project"}, {"formula": "NpO2", "space_group": "Fm-3m", "share_of_atoms": 0.3, "formation_energy_eV_per_atom": -3.662, "structure_is_from": "the Materials Project"}], "energy_above_that_mixture_meV_per_atom": 25}, "notes_on_the_results": {"notes": ["DFT reaches this structure both by itself and after a learned potential has taken the relaxation's first steps. No distortion of lower symmetry was looked for, except any that an order of spins or orbitals brings, so the crystal may be unstable against one.", "Through its 6 O, Np shares corners with 6 Np (Np–O–Np 172 to 174°). That count leaves out K.", "Another structure of this formula, one from the Materials Project in space group Pm-3m, lies 21 meV per atom above the crystal.", "Occupations of the f shells' natural orbitals, out of 1 for each spin, with U = 1 eV on Np: Np, majority 0.99, 0.98, 0.38, 0.25, 0.16, 0.09 × 2 and minority 0.24, 0.18, 0.13, 0.09, 0.07, 0.05, 0.00. These 5f orbitals are found without spin–orbit coupling, which would mix them, so the real states are combinations of them.", "The electrons with a U may settle in several states, and this is the lowest that a search found in this cell.", "The band gap is direct, at Γ. Both edges of the gap belong to the majority spin."]}, "run_times": {"relaxation_and_ground_state": ["The learned potential PET-OMat, first guess at the structure, which DFT may not use (20 atoms): 12 s on 4 vCPUs (AMD EPYC).", "r²SCAN+U single point, 21 runs: from 31 s (20 atoms, 3×3×3 k-mesh, spin-polarised, light settings) to 6.8 min (40 atoms, 12 k-points, spin-polarised, light settings) on 4 vCPUs (Intel Xeon), summing to 47 min.", "r²SCAN+U single point, 11 runs (spin-polarised): from 34 s (20 atoms, 24 k-points, light settings) to 3.5 min (40 atoms, 72 k-points) on 16 vCPUs (Intel Xeon), summing to 16 min.", "r²SCAN+U search for the lowest filling of the orbitals, 3 runs (20 atoms, 8 k-points, spin-polarised, light settings): 41 s to 4.2 min each on 4 vCPUs (Intel Xeon), summing to 6.0 min.", "r²SCAN+U relaxation, 4 runs (20 atoms, spin-polarised): from 82 s (24 k-points, 6 steps) to 6.3 min (36 k-points, 22 steps) on 16 vCPUs (Intel Xeon), summing to 14 min.", "r²SCAN+U single point with band energies, 3 runs (20 atoms, spin-polarised): from 21 s (24 k-points, bands at 12 k-points) to 2.3 min (144 k-points, bands at 72 k-points) on 16 vCPUs (Intel Xeon), summing to 4.1 min.", "r²SCAN+U+SOC single point with band energies, 2 runs (20 atoms, 24 k-points): 2.8 min (bands at 12 k-points) and 20 min (with a search for the band edges over many further k-points) on 16 vCPUs (Intel Xeon).", "Together these used 19 vCPU-hours."]}}